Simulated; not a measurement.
{"formula": "Ti3RhIr2", "space_group": "Cmmm", "property": "optical response and colour of a metal", "method": {"name": "r²SCAN", "program": "dft", "known_error": "In our tests on 21 metals, its reflectance near 633 nm missed the measured one by 4 percentage points in the median, but by 19 to 28 in copper, TiN and AuAl₂, and in an earlier test by 38 in VN."}, "notes": ["The spectrum is that of independent particles, without local fields or spin–orbit coupling. The free electrons' damping isn't calculated, but taken as 0.1 eV. The transitions between bands are smeared by 0.1 eV, and their lifetimes, which would smooth peaks and dips, are left out.", "A reflectance is a flat surface's at normal incidence, and the colour is that of its mirror reflection in daylight. They and ε are means over polarisations. The film is free-standing and has that mean ε, and the sunlight is AM1.5G. The sphere is far smaller than the wavelength, and a value for a range is a mean over photon energy. The dip is the lowest clear local minimum from 390 to 750 nm, and its place is only rough.", "The lowest plasmon is taken as the first energy at which ε₁ rises through zero with an ε₂ under 2, or under 5 if that zero is sharp. The strongest peak of energy loss can lie far higher. Over 8 eV ε₁ often grazes zero, so the plasmon can be many eV wide, and another zero could have counted. Its energy hasn't been tested against measurement."], "structure": {"cell": {"a": 4.143, "b": 12.43, "c": 6.901}, "sites": [["Ti", "4k", 0, 0, 0.2491], ["Ti", "8n", 0, 0.3336, 0.2495], ["Rh", "4i", 0, 0.1676, 0], ["Ir", "2b", 0.5, 0, 0], ["Ir", "2c", 0.5, 0, 0.5], ["Ir", "4j", 0, 0.1665, 0.5]], "relaxed_in": "r²SCAN", "starting_structure": "a calculated one from the Alexandria database"}, "values": {"unscreened_plasma_energy_of_free_electrons_eV": 5.3, "least_unscreened_plasma_energy_over_polarisations_eV": 4.68, "polarisation_of_plasmon_and_onset": "along c", "lowest_plasmon_eV": 13.25, "interband_onset_eV": null, "reflectance_percent": {"450 nm": 53, "550 nm": 54, "633 nm": 54, "650 nm": 54}, "permittivity_at_633_nm": {"ε1": 11, "ε2": 27}, "dip_in_reflectance": {"wavelength_nm": 480, "reflectance_percent": 52}, "interband_ε2": {"0.5 eV": 17, "0.75 eV": 14, "1 eV": 19, "1.25 eV": 20, "1.5 eV": 24, "2 eV": 28, "3 eV": 23, "5 eV": 13}, "colour_CIELAB": {"L*": 78, "a*": 0, "b*": 1, "C*": 1}, "sunlight_absorbed_by_an_opaque_piece_percent": 42, "daylight_through_a_10_nm_film_percent": 16, "width_of_hyperbolic_range_eV": 0.0, "absorption_of_a_small_sphere_in_water_um2_per_um3": {"400 to 700 nm": 9.1, "700 to 1350 nm": 5.1}, "mean_interband_ε2_from_800_to_2500_nm": 18}, "ground_state": {"method": "r²SCAN", "program": "dft", "energy_above_hull_meV_per_atom": 26, "magnetic_order": "none"}, "notes_on_the_results": {"notes": ["The free electrons' plasma energy is 5.30 eV (4.8 along a, 4.7 along b and 6.2 along c). The plasmon is given for light polarised along c, where the crystal conducts best. That polarisation's ε₁ first rises through zero at 1.44 eV, but with an ε₂ of 16 that is too damped to count as a plasmon. The lowest zero that is sharp, or has little loss, is the plasmon at 13.25 eV.", "Up to 8 eV, the mean ε₂ of the transitions between bands has a local peak of 29 at 2.1 eV. For light polarised along c, the ε₂ of the transitions between bands is already over 1 at 0.3 eV, the lowest energy that is looked at, so no onset is given. A clear window, in which it stays under 1 just above the plasmon, is looked for only where the plasmon lies under 5 eV.", "At 633 nm, depending on the polarisation, it reflects 57% along a, 57% along b and 48% along c, a contrast of 9 points.", "The absorption of a small sphere of it in water has no strong, clear peak between 0.5 and 5 eV, but rises to 36 μm² per μm³ by 5 eV. The sphere's plasmon needs ε₁ near −3.5 and a small ε₂.", "From 3.02 eV to 3.83 eV, ε₁ is negative for one polarisation and positive for another, and that is the widest of several such stretches. But to count as hyperbolic it has to be larger in size than ε₂ in both, and no such range is 0.05 eV wide. Within that stretch it comes nearest at 3.43 eV, where ε is −5.2 + 22i along a, −5.5 + 22i along b and 6.9 + 28i along c."]}, "run_times": {"this_property": ["r²SCAN single point with independent-particle optics (12 atoms, 384 k-points, 206 bands, k·p interpolation between the k-points): 6.1 min on 4 vCPUs (AMD EPYC)."]}}